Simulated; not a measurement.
{"formula": "ScFe2Pt9", "space_group": "P4/mmm", "property": "magnetic moments under pressure", "method": {"name": "r²SCAN, from cells of slightly less and more volume with the shape and atoms relaxed, at 0 K", "program": "dft", "known_error": "In our tests of r²SCAN on three strongly magnetic metals, the net moment's fall with pressure was within 12% of the measured one in two of them, but three times too small in YFe₂, and in 29 crystals whose d ln m/d ln V was 1 or more, another meta-GGA found no magnetic order in half, and typically differed by a factor of two in the rest."}, "notes": ["The values leave out spin–orbit coupling.", "The remaining notes are on the crystal's structure and ground state.", "r²SCAN puts the magnetic metals Cr, Fe and Co too low in energy beside many of their compounds, so one that has been made can seem unstable, most of all where that element is among its competing phases.", "A non-collinear magnetic order, of which none was calculated, may be lower.", "r²SCAN can give a metal moments that are too large, or that the real one lacks, and can choose the wrong order."], "values": {"log_moment_slope_with_log_volume": 0.39, "hydrostatic_bulk_modulus_GPa": 238}, "structure": {"cell": {"a": 3.929, "c": 11.688}, "sites": [["Sc", "1a", 0, 0, 0], ["Fe", "2g", 0, 0, 0.3382], ["Pt", "1c", 0.5, 0.5, 0], ["Pt", "2e", 0, 0.5, 0.5], ["Pt", "2h", 0.5, 0.5, 0.3363], ["Pt", "4i", 0, 0.5, 0.1736]], "relaxed_in": "r²SCAN", "starting_structure": "a calculated one from the Alexandria database"}, "ground_state": {"method": "r²SCAN", "program": "dft", "energy_above_hull_meV_per_atom": 3, "magnetic_order": "antiferromagnetic"}, "notes_on_the_results": {"notes": ["With 2% less and more volume (steps of 0.02 in ln V), and the shape and atoms relaxed, in the same magnetic order, the pressure changes by +5.00 and −4.52 GPa, which is a bulk modulus of 238 GPa. Each 1% of volume changes a by 0.34% and c by 0.32%.", "The integral of the spin density's size, which is 0.79 μB per atom, changes by −0.79% when squeezed and by +0.77% when stretched, so d ln m/d ln V is 0.39."]}, "run_times": {"this_property": ["r²SCAN relaxation in a fixed cell, 7 runs (24 atoms, 324 k-points, spin-polarised): from 44 s (1 step) to 3.0 min (3 steps) on 16 vCPUs (Intel Xeon), summing to 13 min."]}}